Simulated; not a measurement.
{"formula": "PbTiO3", "space_group": "Pm-3m", "property": "band gap under pressure", "method": {"name": "r²SCAN, from cells of slightly less and more volume with the shape and atoms relaxed, at 0 K", "program": "dft", "known_error": "In our tests of r²SCAN on nine mostly stiff crystals without moments, the gap's dE/d ln V was on average 1.0 eV from the measured one and its dE/dP 7 meV per GPa, though a soft crystal's error per GPa can be many times that."}, "notes": ["The slopes leave out spin–orbit coupling, which can change them.", "The remaining notes are on the crystal's structure and ground state.", "A real form can lie above another if it is made at high pressure or temperature. DFT can also misrank two forms, as r²SCAN puts rutile above anatase, and hcp Co above bcc.", "The gap in r²SCAN is typically 20 to 30% too narrow, by our tests."], "caution": "The crystal's structure or ground state is in some doubt; see the notes after the results.", "values": {"gap_slope_with_pressure_meV_per_GPa": -6.2, "gap_slope_with_log_volume_eV": 1.2, "least_direct_gap_slope_with_log_volume_eV": 1.26, "hydrostatic_bulk_modulus_GPa": 193}, "measured": ["Measured on PbTiO3 (P4mm): bulk modulus 81.56 GPa.", "Measured on PbTiO3 (tetragonal perovskite, P4mm): bulk modulus 82.4 GPa (298 K, Birch-Murnaghan fit with K0' fixed at 4, high-pressure X-ray diffraction)."], "structure": {"cell": {"a": 3.935}, "sites": [["Pb", "1a", 0, 0, 0], ["Ti", "1b", 0.5, 0.5, 0.5], ["O", "3c", 0, 0.5, 0.5]], "relaxed_in": "r²SCAN", "starting_structure": "a measured one from the Crystallography Open Database"}, "ground_state": {"method": "r²SCAN", "program": "dft", "energy_above_hull_meV_per_atom": 30, "band_gap_eV": 1.92, "band_gap_with_spin_orbit_eV": 1.88, "magnetic_order": "none"}, "notes_on_the_results": {"notes": ["With 2% less and more volume (steps of 0.02 in ln V), and the shape and atoms relaxed, the pressure changes by +4.03 and −3.69 GPa, which is a bulk modulus of 193 GPa.", "The r²SCAN gap changes by −26 meV when squeezed and by +22 meV when stretched, so dE/d ln V is 1.20 eV and dE/dP is −6.2 meV per GPa.", "The least direct gap changes by −27 meV when squeezed and by +23 meV when stretched, so its dE/d ln V is 1.26 eV and its dE/dP is −6.6 meV per GPa.", "The remaining notes are on the crystal's structure and ground state.", "The crystal lies 30 meV per atom above another structure of this formula, a measured one (COD 2107521) in space group P4mm."]}, "run_times": {"this_property": ["r²SCAN relaxation in a fixed cell, 3 runs (5 atoms, 686 k-points, 1 step): 4 s each on 4 vCPUs (Intel Xeon), summing to 12 s.", "r²SCAN single point with band energies, 3 runs (5 atoms, 128 k-points): from 1 s to 3 s (both of those: bands at 37 k-points) on 4 vCPUs, summing to 5 s.", "Together these used 68 vCPU-seconds."]}}